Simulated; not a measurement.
{"formula": "La8Ag2Zn", "space_group": "C2/m", "property": "orbital make-up of the electronic states", "method": {"name": "r²SCAN, with Löwdin's projections of the states", "program": "our DFT code", "known_error": "In our tests on 61 crystals, our DFT code and VASP agreed within 0.05 eV on a centre and 1 point on a share nine times in ten, but another choice of orbitals often changes a share by 10 to 60% of itself, and typically moves a centre by 0.1 eV, or by 0.3 for an early metal's d and 0.7 for a metal's p."}, "notes": ["Our DFT code projects the states on free atoms' orbitals, made orthogonal by Löwdin's method, and our own script averages over energy, so counts and shares are approximate.", "A shell's centre is the mean energy of the middle 80% of its filled states, over all its element's atoms, and its marks are the means around their 10% and 90% points. Its count includes its share of the bonds, so a formally empty shell has one too.", "In our tests against measurement (in arXiv:1505.05245 and arXiv:2007.11150), r²SCAN put the d states of Zn and Cd 1.6 to 3.2 eV too high.", "Energies are from the Fermi level, and states are counted down to −12 eV, or −17 for La 5d and Zn 3d. A shell may have gaps between its marks, so its centre is a mean and needn't be a level. Weight in a distant band can pull a mark far out, and the centre too.", "Densities of states are of both spins, and are converged to about 5%, except beside narrow peaks and in dips. Those at the Fermi level are averaged over about 0.1 eV, so beside a steep edge they take in its tail.", "The rest of the states lies in shells that aren't named, such as most elements' outer s, or in no orbital, as between the atoms. Most metals' empty p shells aren't projected on, so their neighbours' counts and shares take in part of that weight.", "The d shell of La is wide enough to take in part of the neighbours' states, so its weight in the filled states and at the Fermi level can be too high.", "The f shell of La is empty in the free atom, so its count is mixed in from other states, and its weight in the filled states and at the Fermi level depends much on the projection."], "values": {"filled_shells": {"La 5d": {"electrons_per_atom": 2.4, "centre_eV": -1.12, "lower_mark_eV": -3.4, "upper_mark_eV": -0.2}, "La 4f": {"electrons_per_atom": 0.1, "centre_eV": -0.78, "lower_mark_eV": -3.6, "upper_mark_eV": -0.1}, "Ag 4d": {"electrons_per_atom": 9.7, "centre_eV": -5.17, "lower_mark_eV": -5.3, "upper_mark_eV": -5.1}, "Zn 3d": {"electrons_per_atom": 9.9, "centre_eV": -7.18, "lower_mark_eV": -7.2, "upper_mark_eV": -7.1}}, "states_at_the_fermi_level_per_eV_per_atom": 1.12, "mean_states_per_eV_per_atom_in_ranges_from_the_fermi_level": {"−1.5 to 0 eV": 1.05, "−0.3 to 0 eV": 0.99, "0 to 0.3 eV": 1.09, "0 to 1.5 eV": 1.57}, "shares_at_the_fermi_level_percent": {"La 5d": 74, "La 4f": 9, "Ag 4d": 1, "the rest": 16}, "states_at_the_fermi_level_per_eV_per_atom_of_its_element": {"La 5d": 1.13, "La 4f": 0.13, "Ag 4d": 0.07, "Zn 3d": 0.02}}, "structure": {"cell": {"a": 19.068, "b": 5.374, "c": 7.195, "beta": 109.46}, "sites": [["La", "4i", 0.0872, 0, 0.4676], ["La", "4i", 0.1694, 0, 1.0052], ["La", "4i", 0.302, 0, 0.6744], ["La", "4i", 0.4808, 0, 0.2187], ["Ag", "4i", 0.3289, 0, 0.2722], ["Zn", "2a", 0, 0, 0]], "relaxed_in": "r²SCAN", "starting_structure": "a calculated one from the Alexandria database"}, "ground_state": {"method": "r²SCAN", "program": "our DFT code", "energy_above_hull_meV_per_atom": 10, "magnetic_order": "none"}, "notes_on_the_results": {"notes": ["Within 1.5 eV of the Fermi level the density of states, per eV and atom and averaged over about 0.1 eV, is highest (2.69) at the upper end of that range. Within 1.5 eV of the Fermi level it is lowest (0.82) at −1.45 eV."]}, "run_times": {"this_property": ["Our DFT code, r²SCAN single point with density of states (11 atoms, 294 k-points, 1,690-point k-mesh for the density of states): 98 s on 16 vCPUs (AMD EPYC)."]}}